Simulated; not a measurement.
{"formula": "LaMg2MnN4", "space_group": "Pmn2_1", "property": "magnetic ordering temperature, exchange couplings and magnons", "method": {"name": "r²SCAN fit to collinear orders' energies, with a classical Monte Carlo", "program": "The DFT code and UppASD 6.0.2", "known_error": "On insulators in our tests, it came within a quarter of the measured ordering temperature for 8 of 17, and was mostly too high."}, "notes": ["These values belong to the calculated collinear order, which may well not be the real one, and another order would have others.", "The couplings are from the energies of collinear orders, with the relaxed crystal held. 21 runs were made, in cells of up to 32 atoms. The k-meshes have 48 to 96 points.", "The model leaves out anisotropy, which can hold a collinear order against a small gain.", "The Curie–Weiss temperature is much rougher than an ordering temperature, and can have the wrong sign where couplings compete.", "A coupling's neighbours are the number of such pairs that an atom of its first site has, on average.", "With the same couplings, quantum spins S would have mean-field and Curie–Weiss temperatures (S + 1)/S times as large as these classical ones.", "For Cr, Mn, Fe and Ni, r²SCAN's couplings are about 1.2 to 2.2 times too strong (judging by Alaei et al., arXiv:2504.15764). Classical spins order too low, which partly hides that in the temperature.", "The remaining notes are on the crystal's structure and ground state.", "r²SCAN can choose the wrong magnetic order, or give one to a crystal that really has none."], "caution": "Some of these results are doubtful; see the notes after them.", "structure": {"cell": {"a": 7.055, "b": 5.747, "c": 5.432}, "sites": [["La", "2a", 0, 0.1443, 0], ["Mg", "4b", 0.2438, 0.3415, 0.4888], ["Mn", "2a", 0, 0.8069, 0.482], ["N", "2a", 0, 0.1206, 0.5231], ["N", "2a", 0, 0.7577, 0.1583], ["N", "4b", 0.2037, 0.6779, 0.6128]], "relaxed_in": "r²SCAN", "starting_structure": "a calculated one from the Alexandria database"}, "values": {"curie_temperature_K": null, "mean_field_temperature_K": null, "curie_weiss_temperature_K": 26, "model_keeps_the_order": false, "magnon_bandwidth_meV": null, "mean_spins_with_what_they_induce_μB": {"Mn": 2.0}, "chief_couplings": [{"pair": "Mn–Mn", "distance_Å": 4.97, "neighbours": 4, "J_meV": 0.25}, {"pair": "Mn–Mn", "distance_Å": 5.43, "neighbours": 2, "J_meV": 1.36}, {"pair": "Mn–Mn", "distance_Å": 5.68, "neighbours": 4, "J_meV": 0.87}, {"pair": "Mn–Mn", "distance_Å": 5.75, "neighbours": 2, "J_meV": -0.27}, {"pair": "Mn–Mn", "distance_Å": 7.05, "neighbours": 2, "J_meV": 0.42}, {"pair": "Mn–Mn", "distance_Å": 7.91, "neighbours": 2, "J_meV": -0.3}, {"pair": "Mn–Mn", "distance_Å": 8.9, "neighbours": 4, "J_meV": -0.03}, {"pair": "Mn–Mn", "distance_Å": 9.1, "neighbours": 4, "J_meV": -0.01}]}, "ground_state": {"method": "r²SCAN", "program": "dft", "energy_above_hull_meV_per_atom": 82, "magnetic_order": "ferromagnetic", "kind_of_order_is_decided_in_this_method": false}, "notes_on_the_results": {"notes": ["They are fitted to E = −Σ J e·e over pairs of unit vectors, so a positive J favours parallel spins. There are 8 couplings, out to 9.1 Å, which take in those of longer bonds. The fit has no separate term for one bond within that reach, at 7.91 Å, so its coupling is either missing or taken in by others. The fit misses the energies by 0.02 meV per spin, where those energies span 5.5 meV per spin. One of the orders lies 0.21 meV per spin below the calculated order.", "All of one atom's couplings add up to: Mn +6.73 meV.", "Cooled in UppASD, the model ends in a spiral with a period of about 15 Å, 0.22 meV per spin below this order. That gain is 6.1% of the cooled state's energy. In that state the Mn–Mn pairs at 4.97 Å that are parallel in this order have a mean cosine of −0.51, and the Mn–Mn pairs at 7.91 Å that are parallel in this order have a mean cosine of −0.71.", "In a classical Monte Carlo (UppASD) the cooled state orders at 17 K, against 28 K in mean field. Since that state isn't the collinear order that was calculated, neither of its temperatures is given as a value.", "The remaining notes are on the crystal's structure and ground state.", "The magnetic order is undecided, since the lowest states are too close to rank with confidence.", "The gap depends on the order: in r²SCAN and on the same k-points, another state, with opposed spins and no net moment, has a gap that is 0.18 eV wider.", "Without a U, the gap in r²SCAN of a compound with moments on an open d shell can be several times too narrow."]}, "run_times": {"this_property": ["r²SCAN single point, 20 runs (spin-polarised): from 15 s (32 atoms, 48 k-points) to 35 s (32 atoms, 4×4×4 k-mesh) on 16 vCPUs (AMD EPYC), summing to 7.0 min.", "r²SCAN single point (16 atoms, 96 k-points, spin-polarised): 25 s on 4 vCPUs (AMD EPYC).", "UppASD, classical Heisenberg Monte Carlo temperature scan with the model's ground state (2 spins and 24 couplings per cell, supercells of some thousands of spins): 32 s on 16 vCPUs (AMD EPYC).", "Together these used 2.0 vCPU-hours."]}}